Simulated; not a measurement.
{"material": "A free film of tetragonal (P4₂/nmc) HfO2 with (001) faces, 6 layers of cations thick, in a 2×1 cell, at its crystal's own lattice, bare", "series": ["A free film of tetragonal (P4₂/nmc) HfO2 with (001) faces, 6 layers of cations thick, at its crystal's own lattice, bare. What changes is the cell, in which a larger one allows more reconstructions.", "A free film of a compound in the phase tetragonal (P4₂/nmc) with (001) faces, 6 layers of cations thick, in a 2×1 cell, at its crystal's own lattice, bare. What changes is the compound."], "method": "Plane-wave PAW DFT in VASP 6.6.1, with static nuclei and a 600 eV cutoff, on a neutral periodic film of Hf24O48 with 14 Å of vacuum and a dipole correction. It was cut from the crystal's r²SCAN+rVV10 structure (indexed on a cell of 3.565, 3.565 and 5.157 Å at 90.0°, 90.0° and 90.0°), with a face of 10.084 × 5.042 Å at 90.0°. Energies are on a 1×2 k-mesh that is shifted off Γ. Levels are on a 1×2 one with Γ, which can miss a band's edge, and so are HSE06's energies, as differences from r²SCAN+rVV10's. One-shot HSE06 is HSE06's energy and levels on r²SCAN+rVV10's orbitals, without self-consistency. There is no vibrational energy, substrate or electrode. The learned potential PET-MAD, with an electrostatic term of ours, relaxed 489 arrangements of a face on 2 cuts of the crystal, with the inside held, and then 59 whole films. With its steps, r²SCAN+rVV10 relaxed 2 structures, and this is the lowest that keeps the phase. The others ended -1.19 eV from it. No larger cell was searched, and no other phase unless the film fell into it. Every atom was free, with no symmetry. The other functionals' values are single points on that structure and on its crystal's. By our own marks, a film keeps its phase if at most a twentieth of its middle layers' bonds break, as few are new, and as vectors they lie within 0.3 Å of the crystal's on average, and keep 40% of the differences between their lengths. A bond that moves by over 1.2 Å counts as broken.", "known_errors": ["r²SCAN+rVV10's bare surface energies, as means over Wulff shapes, against 17 measured on oxides, nearly all by calorimetry on powders: 28% off on average (our mark is 25%), and 7 are too large in size; the changes between them are 79% off (mark 50%), and 37 of 49 go the right way. This missed our marks. The measurements disagree too: monoclinic ZrO2 has 3.45 J/m² by its heat of solution (Radha et al., 2009), and 1.93 by that of adsorbing water (Drazin and Castro, 2015).", "r²SCAN+rVV10's shifts of the outer atoms, against 18 from diffraction on TiO2, Al2O3, MgO and ZnO: 64% off on average (our mark is 40%), and 12 are too large in size; 16 of 18 have the right sign. This missed our marks.", "The crystals' ionisation energies in HSE06, one-shot or self-consistent, against 9 from photoemission on oxides and GaN: 7% off on average (our mark is 10%), and 3 are too large in size; the changes between them are 71% off (mark 50%), and 24 of 27 go the right way. This missed our marks.", "A search with twice the effort, from another seed, found a lower form, by over 0.02 J/m², in 0 of 40 bare films that keep their phase. The largest gain was 0.00 J/m², or 0% of their mean surface energy.", "The records give the forms so found, but a film with no such start may have missed as much.", "In PBEsol, Quantum ESPRESSO's energies for each area differ from VASP's by 1.1% on average, in 82 of our bare films.", "On average over the 348 of our bare HfO2 films that had both, one-shot HSE06 differs from self-consistent HSE06 by 0.3% in the energy for each area, +0.05 eV (+0.6%) in the ionisation energy and +0.13 eV (+2.5%) in the gap.", "Another code, our DFT code, with its own PAW files, puts the polar, antipolar and tetragonal crystals' r²SCAN+rVV10 energies over the monoclinic's within 2.1 meV per cation of VASP's, and within 3.5%."], "doubts": ["Some of these results are doubtful; see the notes after them."], "thickness_at_the_crystal's_density_nm": 1.55, "r²SCAN+rVV10_phase": "Of the 96 bonds that its middle has as cut, it has broken 0, and it has made 0 new. As vectors they lie 0.06 Å from the crystal's, and have 120% of the differences between their lengths. The coordination there is 6.2. So it keeps its phase. It is only metastable, as another film that was found lies 1.19 eV a cell (49 meV per cation) lower in r²SCAN+rVV10, at the same lattice. Of the 96 bonds that that one's middle has as cut, it has broken 12, and it has made 0 new. As vectors they lie 0.54 Å from the crystal's, and have 157% of the differences between their lengths. The coordination there is 6.6. So it has left its phase, as it was cut. Of the compound's crystals that we calculated, each turned and strained to fit, the nearest to its middle is monoclinic (P2₁/c), with the atoms a root-mean-square 0.19 Å off, and the next is non-polar orthorhombic (Pbcn), at 0.33 Å. That is no close fit.", "energies": {"about": "The film's energy over that of its crystal, for the area of its two faces, so it's their mean.", "surface_energy_J_per_m2": {"r²SCAN+rVV10": 1.776, "r²SCAN": 1.482, "PBEsol": 1.441, "LDA": 1.751, "one-shot HSE06": 1.32, "HSE06": 1.316, "spread_as_percent_of_the_main_value": 26}, "the_compound's_usual_phase": "monoclinic (P2₁/c)", "the_film's_energy_over_that_phase's_crystal_meV_per_cation": {"r²SCAN+rVV10": 597.5, "r²SCAN": 539.3, "PBEsol": 516.0, "LDA": 577.6, "one-shot HSE06": 504.5, "HSE06": 502.7}, "its_own_crystal's_part_of_that_meV_per_cation": {"r²SCAN+rVV10": 127.8, "r²SCAN": 147.5, "PBEsol": 134.8, "LDA": 114.6, "one-shot HSE06": 155.5, "HSE06": 154.7}}, "r²SCAN+rVV10_stress": {"about": "The film's stress beyond its crystal's, as the mean of its two faces. It's positive where a face would shrink, and x is along the cell's first axis.", "surface_stress_N_per_m": {"xx": 1.38, "yy": 1.38, "xy": -5.46}}, "levels_eV": {"the_top's_vacuum_over_the_bottom's": {"r²SCAN+rVV10": 0.0, "r²SCAN": 0.0, "PBEsol": 0.0, "LDA": 0.0, "HSE06": 0.0}, "about_the_edges": "Against the vacuum beside each face. The film's own edges are its last filled and first empty levels, wherever in the film they lie. The crystal's edges are those of the bulk, placed by the mean potential at the middle layers' cations, so they leave out surface states and confinement.", "the_film's_own_edges": {"r²SCAN+rVV10": {"top": {"ionisation_energy": 7.68, "electron_affinity": 3.38}, "bottom": {"ionisation_energy": 7.68, "electron_affinity": 3.38}, "gap": 4.31}, "one-shot HSE06": {"top": {"ionisation_energy": 8.46, "electron_affinity": 2.89}, "bottom": {"ionisation_energy": 8.46, "electron_affinity": 2.89}, "gap": 5.57}, "HSE06": {"top": {"ionisation_energy": 8.42, "electron_affinity": 2.96}, "bottom": {"ionisation_energy": 8.41, "electron_affinity": 2.96}, "gap": 5.45}}, "the_crystal's_edges": {"r²SCAN+rVV10": {"top": {"ionisation_energy": 8.3, "electron_affinity": 3.13}, "bottom": {"ionisation_energy": 8.3, "electron_affinity": 3.13}, "gap": 5.17}, "one-shot HSE06": {"top": {"ionisation_energy": 9.02, "electron_affinity": 2.67}, "bottom": {"ionisation_energy": 9.02, "electron_affinity": 2.66}, "gap": 6.35}, "HSE06": {"top": {"ionisation_energy": 9.03, "electron_affinity": 2.79}, "bottom": {"ionisation_energy": 9.03, "electron_affinity": 2.78}, "gap": 6.25}}}, "r²SCAN+rVV10_structure": {"about": "Coordinations are Hoppe's effective ones, with their weighted bond lengths. An anion's charge is Bader's, with its hydrogens'. A face's anions are those down to 1.2 Å under its outer layer of cations.", "space_group_within_0.05_A": "P2_1", "its_cut_leaves_two_like_faces": true, "the_crystal": {"coordination": 6.8, "bond_A": 2.143, "bader_charge_e": 2.67, "anions": ["16 O on 4 cations at 2.21 Å, -1.34 e"]}, "layers_of_cations_from_the_top": {"coordination": [4.7, 5.8, 6.2, 6.2, 5.8, 4.7], "bond_A": [2.034, 2.096, 2.122, 2.122, 2.096, 2.034], "bader_charge_e": [2.58, 2.65, 2.66, 2.66, 2.65, 2.58]}, "spacings_between_them_A": [2.661, 2.599, 2.597, 2.599, 2.661], "their_changes_from_the_crystal's_percent": [3.2, 0.8, 0.7, 0.8, 3.2], "each_face's_anions_and_any_foreign_ones_inside": {"top": ["4 O on 2 cations at 2.01 Å, -1.27 e", "4 O on 3 cations at 2.10 Å, -1.32 e"], "bottom": ["4 O on 2 cations at 2.01 Å, -1.27 e", "4 O on 3 cations at 2.10 Å, -1.32 e"]}, "cell_A": [[10.084, 0.0, 0.0], [0.0, 5.042, 0.0], [0.0, 0.0, 29.0]], "fractional_positions": {"O": "0.8566 0.2804 0.7583; 0.6066 0.7804 0.7583; 0.3566 0.2804 0.7583; 0.1066 0.7804 0.7583; 0.1132 0.2671 0.6944; 0.6132 0.2672 0.6944; 0.8632 0.7672 0.6944; 0.3632 0.7671 0.6944; 0.8717 0.2503 0.6676; 0.3717 0.2502 0.6676; 0.1217 0.7502 0.6676; 0.6217 0.7502 0.6676; 0.6325 0.2273 0.6004; 0.1325 0.2272 0.6004; 0.8825 0.7273 0.6004; 0.3825 0.7273 0.6004; 0.8837 0.2263 0.5792; 0.3837 0.2263 0.5792; 0.6337 0.7264 0.5792; 0.1337 0.7263 0.5792; 0.6370 0.2269 0.5101; 0.3870 0.7268 0.5101; 0.8870 0.7268 0.5101; 0.1370 0.2268 0.5101; 0.6373 0.7273 0.4899; 0.8873 0.2273 0.4899; 0.3873 0.2273 0.4899; 0.1373 0.7272 0.4899; 0.6371 0.2324 0.4208; 0.3871 0.7324 0.4208; 0.8871 0.7324 0.4208; 0.1371 0.2325 0.4208; 0.3864 0.2343 0.3996; 0.8864 0.2344 0.3996; 0.6364 0.7344 0.3996; 0.1364 0.7344 0.3996; 0.3747 0.7558 0.3325; 0.8747 0.7558 0.3325; 0.6247 0.2558 0.3325; 0.1247 0.2559 0.3324; 0.3661 0.2728 0.3056; 0.8661 0.2728 0.3056; 0.6161 0.7728 0.3056; 0.1161 0.7729 0.3056; 0.8594 0.7862 0.2417; 0.6094 0.2862 0.2417; 0.3594 0.7861 0.2417; 0.1094 0.2862 0.2417", "Hf": "0.9797 0.0341 0.7262; 0.4797 0.0341 0.7262; 0.2297 0.5341 0.7261; 0.7297 0.5341 0.7261; 0.5090 0.4755 0.6344; 0.0091 0.4755 0.6344; 0.7591 0.9755 0.6344; 0.2591 0.9754 0.6344; 0.0105 0.9804 0.5448; 0.5105 0.9804 0.5448; 0.7605 0.4804 0.5448; 0.2605 0.4804 0.5448; 0.7607 0.9800 0.4552; 0.5107 0.4800 0.4552; 0.2607 0.9800 0.4552; 0.0107 0.4800 0.4552; 0.2621 0.4808 0.3656; 0.7621 0.4808 0.3656; 0.5121 0.9808 0.3656; 0.0121 0.9809 0.3656; 0.9825 0.5400 0.2738; 0.4825 0.5400 0.2738; 0.7325 0.0400 0.2738; 0.2325 0.0401 0.2738"}}, "notes_on_the_results": {"doubts": ["Any faces with which it leaves its phase are passed over, so its faces needn't be those that it has at other thicknesses.", "No barrier towards the lower film was calculated, so this one may only rest on a shoulder on the way there."]}, "run_times": ["a crystal's r²SCAN+rVV10 relaxation in VASP, with steps from PET-MAD, 6 runs (12 atoms): 264 to 519 s each on 8 vCPUs (AMD EPYC).", "a search of the faces with the learned potential PET-MAD, 5 runs (36 to 72 atoms): 180 to 627 s each on 16 vCPUs (AMD EPYC, Intel Xeon).", "a film's r²SCAN+rVV10 relaxation in VASP, with steps from PET-MAD, 4 runs (36 to 72 atoms): 485 to 1,573 s each on 16 vCPUs (AMD EPYC).", "relaxations with the learned potential PET-MAD, 3 runs (36 to 72 atoms): 40 to 80 s each on 8 vCPUs (AMD EPYC, Intel Xeon).", "a film's single points in VASP, in r²SCAN+rVV10, r²SCAN, PBEsol and the LDA, with Bader's charges by critic2 (72 atoms): 1,393 s on 16 vCPUs (AMD EPYC).", "a film's one-shot HSE06 single point in VASP, after one in r²SCAN+rVV10 (72 atoms): 1,124 s on 16 vCPUs (AMD EPYC).", "a film's HSE06 single point in VASP, after one in r²SCAN+rVV10 (72 atoms): 3,773 s on 32 vCPUs (AMD EPYC).", "a crystal's single points in VASP, in r²SCAN+rVV10, r²SCAN, PBEsol and the LDA, with Bader's charges by critic2, 2 runs (12 to 24 atoms): 288 to 329 s each on 8 vCPUs (AMD EPYC).", "a crystal's one-shot HSE06 single point in VASP, after one in r²SCAN+rVV10, 3 runs (12 to 24 atoms): 135 to 206 s each on 8 vCPUs (AMD EPYC).", "a crystal's HSE06 single point in VASP, after one in r²SCAN+rVV10, 3 runs (12 to 24 atoms): 583 to 1,095 s each on 32 vCPUs (AMD EPYC).", "a crystal's r²SCAN+rVV10 relaxation in VASP, with steps from PET-MAD, 3 runs (12 to 24 atoms): 415 to 482 s each on 16 vCPUs (AMD EPYC).", "a crystal's single points in VASP, in r²SCAN+rVV10, r²SCAN, PBEsol and the LDA, with Bader's charges by critic2 (12 atoms): 176 s on 16 vCPUs (AMD EPYC)."]}